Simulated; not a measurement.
{"material": "amorphous Si₃₅Al₃₄Na₃₁ oxide", "family": "silicate glasses and oxynitrides", "design": {"base": "Si", "second": "Na", "second_percent": 31, "third": "Al", "third_percent": 34, "fourth": null, "fourth_percent": 0, "nitrogen": 0}, "nominal_atomic_percent": {"Al": 14.38, "Na": 13.11, "O": 57.72, "Si": 14.8}, "method": "One cell of this glass, which learned potentials quenched from the melt and DFT then relaxed. One cell's values scatter about the glass's. Springs kept the hot anions from pairing. So fast a quench leaves more disorder than a real glass has, and the composition may really crystallise or unmix. VASP then calculated the cells in r²SCAN+rVV10 at one k-point, without spin. A cell counts as relaxed if no force is over 0.15 eV/Å. A learned potential proposes how the ions follow a strain or a field, and directions in which it slides are pinned. That can leave one cell's modulus a fifth too high. The moduli are Voigt's averages, an upper bound. Neighbours are counted within 1.32 times the cation's usual distance to its three nearest anions, and their means are over the cations. The mean bond length averages each kind of bond's median. The formation energy is from the elements' crystals and molecules, whose runs had their own cutoff and k-meshes, with no correction. The electrons' responses are plain r²SCAN's. The spectrum is of independent electrons on a finer mesh, with the empty bands raised by HSE06's shift. Tauc's line is fitted where α is 30,000 to 200,000 per cm, and no gap is given where it ends well below the cells' lowest transitions. The index is at 633 nm, from ε∞ in a finite field, with that spectrum's dispersion.", "check_against_measurements": {"summary": "Against measurements on dense films and bulk glasses of oxides and oxynitrides, this method's mean error, and its root-mean-square error in a change, were: density 1% low and 5% (45 cases); Young's modulus 18% low and 21% (29 cases); index 1% high and 3% (34 cases); dielectric constant κ 3% low and 37% (76 cases); Tauc gap 13% low and 23% (31 cases, and 1 with no value). Over amorphous materials of all sorts, they were 1% high and 2% for 50 bond lengths, and 1% high and 13% for 53 coordination numbers. No formation energy or thermal conductivity was compared.", "properties": {"density": {"bar": "met", "least_change_taken_as_resolved": "12%"}, "Young's modulus": {"bar": "missed, with an error in a change of 21% (23% among films), against a bar of 11% and 64% for predicting no change", "least_change_taken_as_resolved": "26%"}, "refractive index": {"bar": "missed, with an error in a change of 4.1% among films, against a bar of 3.5% and 19% for predicting no change", "least_change_taken_as_resolved": "7%"}, "dielectric constant κ": {"bar": "missed, with an error in a change of 37% (45% among films), against a bar of 15% and 90% for predicting no change", "least_change_taken_as_resolved": "45%"}, "Tauc gap": {"bar": "missed, with an error in a change of 23%, against a bar of 9% and 39% for predicting no change", "least_change_taken_as_resolved": "26%"}, "mean bond length": {"bar": "missed, with an error in a change of 2.7% among films, against a bar of 2% and 22% for predicting no change", "least_change_taken_as_resolved": "4%"}, "mean coordination number": {"bar": "missed, with an error in a change of 13% (15% among films), against a bar of 10% and 69% for predicting no change", "least_change_taken_as_resolved": "17%"}}}, "atoms_in_the_cell": {"Al": 15, "Na": 13, "O": 59, "Si": 15}, "density_g_per_cm3": 2.626, "youngs_modulus_gpa": 85.234, "mean_coordination": 4.581, "mean_bond_length_angstrom": 2.008, "formation_energy_ev_per_atom": -2.945, "static_dielectric_constant": 6.688, "refractive_index": 1.548, "tauc_gap_ev": 5.723, "bulk_modulus_gpa": 52.504, "shear_modulus_gpa": 34.664, "electronic_dielectric_constant": 2.365, "hse06_gap_between_levels_at_gamma_ev": 5.392, "failures": [], "structure_from_the_learned_potential": {"cubic_cell_side_angstrom": 10.975, "positions_angstrom": {"Al": [[8.558, 10.183, 2.544], [5.412, 7.109, 0.227], [2.61, 8.477, 7.082], [5.497, 8.233, 5.614], [1.718, 4.351, 10.453], [8.655, 4.435, 6.6], [7.22, 0.825, 9.994], [8.283, 9.644, 8.588], [2.753, 0.684, 1.859], [1.729, 7.08, 4.132], [0.743, 3.279, 7.456], [1.387, 8.943, 1.541], [5.522, 4.349, 6.047], [4.134, 8.566, 2.823], [0.34, 0.297, 3.531]], "Na": [[6.944, 4.373, 2.931], [7.729, 5.87, 9.482], [3.138, 4.194, 2.473], [0.261, 6.208, 7.527], [6.057, 1.615, 1.767], [10.5, 0.047, 10.601], [2.975, 1.477, 9.623], [0.025, 5.681, 1.566], [9.608, 2.804, 4.35], [4.025, 5.594, 8.509], [10.501, 9.362, 5.602], [5.628, 0.565, 7.0], [9.453, 2.695, 9.148]], "O": [[3.35, 3.71, 10.276], [0.876, 0.344, 5.199], [9.878, 10.356, 3.665], [9.359, 6.714, 0.456], [2.451, 5.478, 4.181], [1.549, 10.471, 2.433], [3.313, 1.11, 5.81], [1.409, 1.646, 7.52], [7.718, 3.816, 8.183], [2.408, 7.998, 2.717], [6.991, 10.784, 3.069], [10.053, 3.346, 6.951], [0.05, 7.772, 9.559], [10.716, 8.903, 0.924], [8.201, 8.541, 2.081], [8.306, 2.679, 2.533], [9.1, 7.533, 5.066], [5.864, 4.266, 9.922], [3.103, 1.842, 3.149], [1.607, 6.075, 10.673], [6.36, 10.628, 0.007], [4.826, 7.686, 4.116], [7.139, 4.293, 5.544], [8.679, 8.761, 10.036], [1.887, 4.331, 6.54], [6.088, 1.689, 8.951], [4.297, 5.824, 0.383], [0.76, 3.864, 9.108], [4.268, 5.623, 6.166], [4.361, 9.64, 9.574], [5.885, 9.94, 5.372], [4.063, 3.525, 4.956], [10.167, 2.477, 0.494], [1.62, 1.414, 0.656], [4.355, 10.277, 3.199], [1.227, 3.912, 1.169], [1.776, 7.8, 5.714], [8.991, 0.342, 1.274], [0.268, 1.948, 2.868], [8.659, 6.038, 2.854], [8.869, 6.117, 7.344], [5.154, 3.53, 7.514], [5.425, 1.377, 4.382], [3.915, 0.206, 0.676], [9.669, 4.967, 5.031], [2.167, 8.642, 10.97], [6.847, 6.508, 0.985], [4.836, 8.625, 1.064], [4.442, 8.436, 7.163], [8.981, 8.792, 7.24], [2.162, 10.147, 7.226], [5.045, 3.536, 1.466], [2.349, 7.436, 8.495], [7.683, 2.186, 0.005], [6.79, 7.377, 6.37], [5.638, 7.388, 9.452], [6.563, 9.628, 8.217], [8.622, 0.309, 9.061], [0.095, 6.784, 3.549]], "Si": [[4.683, 4.257, 0.109], [0.578, 2.44, 1.353], [6.273, 3.28, 8.658], [9.643, 6.289, 4.166], [3.015, 4.812, 5.521], [8.381, 7.448, 6.543], [8.743, 1.952, 1.211], [1.88, 0.55, 6.438], [3.9, 1.909, 4.536], [9.931, 8.09, 10.731], [8.206, 7.037, 1.639], [5.301, 8.725, 8.587], [1.642, 7.507, 9.952], [4.88, 10.047, 0.107], [5.717, 10.75, 3.999]]}}, "structure_relaxed_by_dft": {"cubic_cell_side_angstrom": 10.937, "positions_angstrom": {"Al": [[8.527, 10.139, 2.524], [5.382, 7.083, 0.216], [2.601, 8.428, 7.056], [5.483, 8.186, 5.589], [1.71, 4.343, 10.419], [8.638, 4.416, 6.573], [7.202, 0.825, 9.953], [8.258, 9.622, 8.548], [2.745, 0.676, 1.865], [1.715, 7.053, 4.104], [0.739, 3.261, 7.438], [1.37, 8.913, 1.541], [5.511, 4.359, 6.017], [4.125, 8.529, 2.801], [0.332, 0.296, 3.535]], "Na": [[6.901, 4.334, 2.927], [7.711, 5.864, 9.448], [3.126, 4.179, 2.478], [0.267, 6.16, 7.55], [6.011, 1.592, 1.738], [10.494, 0.057, 10.551], [2.976, 1.462, 9.596], [0.029, 5.658, 1.545], [9.574, 2.783, 4.362], [4.023, 5.574, 8.482], [10.466, 9.328, 5.586], [5.591, 0.56, 6.976], [9.425, 2.695, 9.124]], "O": [[3.338, 3.694, 10.229], [0.865, 0.358, 5.2], [9.832, 10.313, 3.659], [9.325, 6.678, 0.441], [2.431, 5.453, 4.157], [1.536, 10.433, 2.441], [3.308, 1.111, 5.804], [1.415, 1.636, 7.534], [7.699, 3.81, 8.154], [2.402, 7.971, 2.703], [6.959, 10.737, 3.038], [10.017, 3.307, 6.918], [0.051, 7.767, 9.508], [10.668, 8.875, 0.918], [8.169, 8.499, 2.07], [8.271, 2.654, 2.543], [9.059, 7.504, 5.036], [5.849, 4.264, 9.893], [3.081, 1.845, 3.145], [1.578, 6.064, 10.656], [6.354, 10.586, 0.004], [4.843, 7.645, 4.074], [7.13, 4.282, 5.512], [8.62, 8.712, 9.989], [1.882, 4.31, 6.527], [6.062, 1.683, 8.915], [4.258, 5.81, 0.387], [0.735, 3.878, 9.078], [4.253, 5.631, 6.144], [4.337, 9.627, 9.527], [5.864, 9.897, 5.355], [4.06, 3.527, 4.94], [10.126, 2.485, 0.494], [1.606, 1.39, 0.65], [4.322, 10.242, 3.191], [1.24, 3.896, 1.172], [1.76, 7.756, 5.692], [8.97, 0.334, 1.253], [0.26, 1.942, 2.868], [8.615, 5.992, 2.84], [8.862, 6.091, 7.325], [5.135, 3.542, 7.485], [5.414, 1.375, 4.368], [3.919, 0.226, 0.682], [9.659, 4.945, 5.016], [2.162, 8.634, 10.934], [6.811, 6.468, 0.968], [4.82, 8.601, 1.051], [4.427, 8.408, 7.125], [8.964, 8.768, 7.209], [2.159, 10.096, 7.206], [5.025, 3.526, 1.474], [2.361, 7.393, 8.472], [7.642, 2.186, 0.011], [6.768, 7.339, 6.366], [5.608, 7.367, 9.409], [6.541, 9.615, 8.176], [8.613, 0.318, 9.032], [0.087, 6.769, 3.505]], "Si": [[4.664, 4.247, 0.113], [0.578, 2.429, 1.353], [6.252, 3.276, 8.628], [9.609, 6.261, 4.14], [3.002, 4.806, 5.505], [8.363, 7.419, 6.523], [8.709, 1.945, 1.21], [1.876, 0.547, 6.437], [3.89, 1.912, 4.527], [9.886, 8.063, 10.682], [8.169, 6.995, 1.625], [5.279, 8.708, 8.542], [1.639, 7.491, 9.921], [4.867, 10.02, 0.101], [5.695, 10.708, 3.982]]}}, "run_times": ["melt and quench on the learned potential PET-MAD-S 1.6 (with VASP's single points, to correct its pressure), 6 runs (101 to 102 atoms): 3,560 to 7,169 s each on 4 vCPUs (AMD EPYC, Intel Xeon).", "r²SCAN+rVV10 relaxation in VASP, 6 runs (101 to 102 atoms): 590 to 1,062 s each on 16 vCPUs (AMD EPYC).", "r²SCAN response to a field in VASP, 4 runs (101 to 102 atoms): 530 to 1,421 s each on 16 vCPUs (AMD EPYC, Intel Xeon).", "r²SCAN+rVV10 force constants in VASP, 4 runs (101 to 102 atoms): 790 to 1,203 s each on 16 vCPUs (AMD EPYC, Intel Xeon).", "r²SCAN+rVV10 elastic constants in VASP, 6 runs (101 to 102 atoms): 1,689 to 2,441 s each on 16 vCPUs (AMD EPYC).", "HSE06 levels in VASP, 4 runs (101 to 102 atoms): 140 to 214 s each on 16 vCPUs (AMD EPYC, Intel Xeon).", "r²SCAN optical spectrum in VASP, 4 runs (101 to 102 atoms): 404 to 661 s each on 16 vCPUs (AMD EPYC, Intel Xeon)."]}